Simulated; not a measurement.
{"formula": "V5As4", "space_group": "I4/m", "property": "Bader charges", "method": {"name": "r²SCAN, with Bader's analysis of the density", "program": "our DFT code", "known_error": "In our tests on over 100 crystals, our DFT code's and VASP's mean charges of an element differed by 0.01 e in the median, and by about 0.3 e at most, in perchlorates, where our DFT code's match a calculation with all the electrons."}, "notes": ["Sites are numbered by element in the order of the structure's list, and are given only where an element's atoms differ by 0.05 e or more.", "A Bader charge is not an oxidation state: in a salt it's usually smaller, and in an alloy it also counts how the atoms share the space.", "Our own script averages the atoms' charges, and gives any maximum of the density on a bond between two like atoms of a non-metal or metalloid to those atoms.", "Electrons between the atoms, as in an electride, count as an atom's unless the density has a maximum there."], "caution": "The crystal's structure or ground state is in some doubt; see the notes after the results.", "structure": {"cell": {"a": 9.282, "c": 3.242}, "sites": [["V", "2a", 0, 0, 0], ["V", "8h", 0.3078, 0.3763, 0], ["As", "8h", 0.0585, 0.2814, 0]], "relaxed_in": "r²SCAN", "starting_structure": "a calculated one from the Open Quantum Materials Database"}, "values": {"mean_charges_e": {"V": 0.85, "As": -1.06}, "charges_of_unlike_sites_e": {"V1": 0.59, "V2": 0.91}, "mean_basin_volumes_Å3": {"V": 10.8, "As": 21.4}}, "ground_state": {"method": "r²SCAN", "program": "our DFT code", "energy_above_hull_meV_per_atom": 36, "magnetic_order": "antiferromagnetic", "kind_of_order_is_decided_in_this_method": false}, "notes_on_the_results": {"notes": ["The remaining notes are on the crystal's structure and ground state.", "The magnetic order is undecided, since the lowest states are too close to rank with confidence. DFT often gives a metal weak moments that the real one lacks, so this one's may not be real."]}, "run_times": {"this_property": ["Our DFT code, r²SCAN single point with Bader charges (9 atoms, 648 k-points, spin-polarised): 2.3 min on 16 vCPUs (AMD EPYC)."]}}